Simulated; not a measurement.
{"formula": "In7GeIrO8", "space_group": "F-43m", "property": "quasiparticle band gap", "method": {"name": "G₀W₀ from r²SCAN, without phonons or spin–orbit coupling, but for the values that name the coupling", "program": "dft", "known_error": "In our tests on nine compounds of Fe, Co, Ni, Ru or Pt without moments, whose gaps are under 3 eV, G₀W₀ from r²SCAN missed the measured gap by 0.25 eV on average, and was usually too wide."}, "notes": ["For the gap with spin–orbit coupling, each band edge is moved as the coupling moves it in r²SCAN.", "The DFT code gives the quasiparticle levels, and our own scripts extrapolate them in plane waves and k-points and interpolate them onto a denser mesh of k-points."], "caution": "Some of these results are doubtful; see the notes after them.", "values": {"band_gap_eV": 1.57, "gap_type": "direct, or nearly so", "valence_top_at": "Γ", "conduction_bottom_at": "Γ", "least_direct_gap_eV": 1.57, "numerical_error_eV": 0.07, "quasiparticle_weight_at_valence_top": 0.77, "quasiparticle_weight_at_conduction_bottom": 0.81, "gap_between_the_same_states_in_r²SCAN_eV": 0.81, "gap_between_the_same_states_with_bare_exchange_eV": 6.6, "band_gap_with_spin_orbit_eV": 1.47, "least_direct_gap_with_spin_orbit_eV": 1.47}, "structure": {"cell": {"a": 10.162}, "sites": [["In", "4a", 0, 0, 0], ["In", "24g", 0.5007, 0.25, 0.25], ["Ge", "4b", 0.5, 0.5, 0.5], ["Ir", "4c", 0.25, 0.25, 0.25], ["O", "16e", 0.6011, 0.6011, 0.6011], ["O", "16e", 0.8796, 0.8796, 0.8796]], "relaxed_in": "r²SCAN", "starting_structure": "a calculated one from the Materials Project"}, "ground_state": {"method": "r²SCAN", "program": "dft", "energy_above_hull_meV_per_atom": 0, "band_gap_eV": 0.81, "band_gap_with_spin_orbit_eV": 0.71, "magnetic_order": "none"}, "notes_on_the_results": {"notes": ["Other k-points, in another valley or along a flat band, lie so near an edge in energy that whether the gap is direct is too close to tell. Taken at face value, the valence band is about as high at L as at Γ.", "In r²SCAN the valence-band top is at L, where G₀W₀'s band is too near its own top to tell which is higher.", "On 128 k-points, with the screening and the empty bands cut off at 100 eV, G₀W₀'s gap is an unconverged 1.40 eV. Extrapolating the mesh, from 64 and 128 points, changes that by +0.03 eV. Extrapolating the basis, by runs with harder PAW files and cutoffs of up to 260 eV on a coarser mesh, and by a remainder that is fitted to higher cutoffs in small cells, changes it by +0.14 eV. The numerical error is about ±0.07 eV, mostly from the basis."]}, "run_times": {"this_property": ["G₀W₀@r²SCAN quasiparticle energies with their ground state, 4 runs (17 atoms): from 9 s (4 k-points, 681 bands, 100 eV screening cutoff) to 52 s (4 k-points, 1,383 bands, 165 eV screening cutoff) on 4 vCPUs (AMD EPYC), summing to 1.9 min.", "G₀W₀@r²SCAN quasiparticle energies with their ground state, 2 runs (17 atoms): 26 s (4×4×4 k-mesh, 681 bands, 100 eV screening cutoff) and 65 s (4 k-points, 2,618 bands, 260 eV screening cutoff) on 16 vCPUs (AMD EPYC).", "G₀W₀@r²SCAN quasiparticle energies with their ground state (17 atoms, 128 k-points, 681 bands, 100 eV screening cutoff): 55 s on 60 vCPUs (Intel Xeon).", "r²SCAN single point with band energies, 2 runs (17 atoms, 5×5×5 k-mesh): 10 s (bands at 5 k-points) and 12 s (bands at 3 k-points) on 4 vCPUs (AMD EPYC).", "r²SCAN+SOC single point with band energies (17 atoms, 4×4×4 k-mesh, with a search for the band edges over many further k-points): 17 s on 16 vCPUs (AMD EPYC).", "Together these used 93 vCPU-minutes."]}}